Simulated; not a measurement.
{"material": "amorphous SiO₂/largely crystalline HfO₂ with an oxide layer of 50% Nb and 50% Y", "family": "dipole layers between amorphous silica and largely crystalline hafnia", "design": {"dopant": "Nb", "codopant": "Y", "share": 50}, "added_cations_1e14_per_cm2": {"Nb": 3.63, "Y": 3.63}, "method": "Learned potentials made this structure. NEP89 quenched the two films, and PET-MAD relaxed them, and then, with every mass set to 25 u, melted the middle of the stack at 5000 K, held it at 3200 K for 4.5 ps, cooled it to 1400 K in 9 ps and then to 100 K, and relaxed it. r²SCAN at 500 eV (PAW, Γ point, dipole correction) then relaxed it for up to 12 steps, towards 0.12 eV/Å. Atoms tagged 0 stayed where the potentials put them, and those tagged 2 moved as one body. The undoped stacks' and crystalline oxides' values were calculated beforehand in the DFT code, with the same PAW files. A threshold shift is the vacuum step of a blank, which is the same stack with a layer of HfO₂, less this stack's.", "check_against_measurements": "This method missed its check: for six elements, differences between mean shifts were 0.32 V off, where 0.25 was allowed and predicting no change gives 0.44. That supports a large change's direction, and not its size. The other quantities are unchecked. No measured shift was compared for Nb. Measured with Y alone, in other stacks: −0.14 V for 0.1 nm of its oxide, and −0.22 V for 0.7 nm (Zheng et al., IEEE Transactions on Electron Devices, 2022).", "limits": "There is no silicon channel, gate metal or fixed charge, and the layer was put at the interface by hand. The potentials have no explicit long-range electrostatics. PET-MAD's energies favour large dipoles more than r²SCAN's do, so it probably exaggerates differences between layers. The slab's free faces can set its gap. The melt's height is fixed by an assumed volume for each oxide, which the added thickness mostly repeats.", "note": "This is one small glass. Its step scatters from glass to glass by 0.6 to 1.2 V, depending on the layer, so only the mean of many is a prediction. A state's shares are as the DFT code divides it among the atoms, and another division would give other shares.", "zero_of_the_shifts": "The blank only adds HfO₂ to HfO₂, which should shift nothing, yet its vacuum step lies 0.26 ± 0.05 V from that of the stack with no layer, for an unknown cause. So the zero of these shifts is unsure by about that much, and those from the blank were mostly more negative than the measured ones. This layer's mean shift is negative from the blank and positive from the stack with no layer, so the calculation doesn't show which way it moves a threshold.", "threshold_shift_of_all_cells_V": {"mean": -0.158, "standard_error": 0.061, "cells": 126, "mean_from_the_stack_with_no_layer": 0.104}, "r2SCAN": {"vacuum_step_hafnia_less_silica_eV": -1.097, "slab_gap_eV": 3.309, "highest_filled_state_shares": {"Si": 0.0, "O": 0.94, "Hf": 0.06, "Y": 0.0, "Nb": 0.0}, "lowest_empty_state_shares": {"Si": 0.02, "O": 0.32, "Hf": 0.03, "Y": 0.01, "Nb": 0.63}, "threshold_shift_V": -0.756, "largest_force_left_eV_per_angstrom": 0.475, "dopants": {"Nb": {"effective_coordination_number": 4.14, "oxygen_bond_angstrom": 1.897, "share_of_its_oxygens_on_Si": 0.37, "share_of_its_oxygens_on_Hf": 0.42}, "Y": {"effective_coordination_number": 5.45, "oxygen_bond_angstrom": 2.288, "share_of_its_oxygens_on_Si": 0.27, "share_of_its_oxygens_on_Hf": 0.59}}, "Si_O_Si_bridges": 44, "oxygens_on_one_Si": 8, "O_O_bonds": 0}, "structure_from_the_learned_potentials": {"cell_angstrom": [10.5, 10.5, 30.0], "elements": "Si Si Si O O O O O Si O O O O O O O O O Si O Si O O O Si O O O O O Si O Si O O Si Si O Si Si Si O O O Si O O O Si O O Si O Si Si O O O O O O O O Si O O O Si Si O Si Si Hf O O Hf Hf O Hf O O O O O O Hf O Hf O Hf Hf O O Hf Hf O O O O Hf O O Hf O O O O Hf Hf Hf O Hf O O O O O Hf O O O O O Hf O Hf Hf O Hf O O O Hf O Hf O O O O O Hf O O O Y O O O Nb O Y O Nb O O O Nb O Nb O O O O O O O Y Y", "tags": "101000110010010110110100101010110101100011110110011011010001100101011000122122212221121222221212122211121121112211112121112121221111222221211121111111111111111111111111", "positions_angstrom": [[6.327, 8.254, 11.367], [5.356, 6.507, 6.107], [5.455, 1.733, 9.42], [4.18, 5.397, 5.946], [1.628, 4.806, 5.875], [1.114, 8.47, 8.041], [4.633, 2.615, 10.475], [7.206, 2.822, 14.468], [8.049, 5.33, 6.319], [6.78, 2.412, 8.772], [10.256, 10.181, 12.734], [6.089, 2.103, 6.255], [2.906, 4.525, 8.171], [2.79, 3.811, 12.052], [0.042, 10.028, 6.243], [7.967, 3.56, 11.949], [1.476, 6.349, 18.583], [6.75, 5.894, 5.514], [3.079, 5.572, 9.394], [6.872, 6.929, 12.089], [1.043, 8.726, 6.449], [5.606, 7.9, 9.978], [2.514, 9.02, 5.89], [9.442, 9.755, 8.575], [0.515, 1.804, 9.752], [4.476, 9.098, 7.793], [5.364, 9.342, 12.185], [7.927, 3.803, 6.828], [2.179, 9.169, 12.61], [8.487, 1.21, 7.024], [9.182, 3.722, 10.921], [1.202, 0.785, 10.84], [0.017, 8.71, 9.199], [0.009, 4.206, 11.857], [3.513, 2.834, 6.234], [1.954, 7.888, 13.669], [6.383, 0.028, 11.644], [0.571, 7.324, 5.789], [4.574, 1.642, 6.607], [4.758, 7.742, 8.627], [4.316, 3.867, 11.428], [9.529, 2.27, 10.279], [5.891, 0.399, 10.159], [0.534, 3.256, 14.604], [0.358, 5.767, 6.228], [1.419, 3.121, 9.916], [0.732, 8.87, 10.589], [5.62, 6.753, 7.69], [9.351, 6.058, 8.754], [1.765, 5.588, 10.352], [8.969, 4.866, 9.81], [4.083, 9.208, 6.213], [4.31, 5.15, 10.412], [1.497, 4.198, 11.131], [9.804, 0.37, 7.447], [9.6, 7.409, 9.531], [4.896, 7.964, 5.488], [0.142, 5.61, 7.849], [4.504, 1.344, 8.211], [0.908, 8.6, 14.745], [0.743, 5.772, 16.008], [0.369, 1.413, 8.151], [4.37, 0.25, 5.789], [6.8, 2.924, 12.886], [9.456, 5.36, 5.492], [7.561, 9.39, 11.334], [3.315, 7.041, 8.794], [1.034, 9.926, 11.74], [7.262, 6.856, 13.676], [8.207, 6.273, 7.64], [3.06, 4.377, 6.547], [7.349, 2.369, 7.236], [6.274, 7.366, 18.891], [9.875, 5.271, 24.456], [6.378, 8.078, 24.511], [8.344, 10.181, 20.386], [1.128, 9.229, 24.08], [9.877, 0.021, 24.457], [8.126, 3.978, 24.085], [9.715, 2.396, 16.993], [1.127, 7.759, 22.69], [1.125, 5.235, 22.498], [2.876, 5.271, 24.451], [0.982, 1.606, 18.952], [4.809, 10.077, 15.464], [2.877, 1.395, 22.981], [2.627, 3.993, 20.196], [8.129, 9.228, 24.084], [6.374, 2.828, 24.512], [6.376, 1.392, 22.987], [1.126, 3.979, 24.079], [8.124, 2.507, 22.698], [7.79, 3.423, 19.625], [2.878, 6.645, 22.981], [8.351, 5.205, 20.389], [4.635, 10.484, 22.499], [7.072, 8.782, 19.991], [2.878, 8.081, 24.507], [4.632, 5.235, 22.5], [4.627, 3.979, 24.082], [5.016, 3.513, 19.338], [2.813, 6.467, 20.858], [1.107, 10.452, 20.326], [8.127, 7.758, 22.695], [8.088, 6.34, 18.687], [8.155, 0.899, 18.647], [8.126, 5.232, 22.501], [2.831, 7.871, 19.222], [9.962, 6.22, 17.546], [1.146, 9.331, 16.671], [4.629, 7.759, 22.693], [9.874, 1.393, 22.984], [4.674, 8.641, 19.346], [9.993, 3.816, 20.889], [2.724, 9.176, 20.791], [6.326, 6.033, 20.688], [8.126, 10.483, 22.502], [6.384, 2.11, 18.996], [6.376, 5.269, 24.458], [9.81, 1.212, 20.86], [4.324, 6.217, 18.694], [10.264, 4.522, 18.673], [1.125, 10.484, 22.497], [9.703, 2.566, 19.255], [9.88, 8.08, 24.507], [4.515, 10.304, 20.43], [4.63, 9.229, 24.082], [1.124, 2.508, 22.69], [0.98, 5.168, 20.35], [4.742, 0.901, 18.713], [6.364, 1.009, 20.801], [9.908, 6.435, 20.864], [6.378, 6.642, 22.985], [4.627, 2.509, 22.692], [9.876, 6.644, 22.983], [6.377, 0.019, 24.46], [2.878, 0.021, 24.45], [3.012, 8.033, 16.934], [2.875, 2.831, 24.505], [9.84, 10.274, 15.853], [4.372, 5.086, 20.372], [2.977, 1.174, 20.796], [9.877, 2.83, 24.509], [10.031, 9.244, 20.232], [8.059, 1.088, 16.188], [6.796, 2.764, 17.016], [7.849, 10.277, 14.367], [6.592, 1.377, 12.46], [9.403, 9.385, 14.22], [7.527, 5.307, 14.033], [2.828, 5.754, 16.746], [5.981, 8.017, 17.06], [4.763, 8.368, 15.638], [10.21, 8.137, 17.296], [1.163, 6.587, 13.152], [1.705, 0.816, 16.165], [0.943, 2.499, 16.207], [5.428, 3.791, 12.616], [6.974, 4.346, 15.819], [5.401, 5.142, 16.107], [8.587, 5.176, 16.32], [1.757, 9.548, 18.576], [8.778, 7.523, 13.96], [3.326, 7.489, 14.442], [2.333, 3.536, 17.024], [6.123, 7.623, 14.46], [10.22, 5.349, 14.159], [3.061, 2.347, 18.852]]}, "structure_after_r2SCAN": {"cell_angstrom": [10.5, 10.5, 30.0], "elements": "Si Si Si O O O O O Si O O O O O O O O O Si O Si O O O Si O O O O O Si O Si O O Si Si O Si Si Si O O O Si O O O Si O O Si O Si Si O O O O O O O O Si O O O Si Si O Si Si Hf O O Hf Hf O Hf O O O O O O Hf O Hf O Hf Hf O O Hf Hf O O O O Hf O O Hf O O O O Hf Hf Hf O Hf O O O O O Hf O O O O O Hf O Hf Hf O Hf O O O Hf O Hf O O O O O Hf O O O Y O O O Nb O Y O Nb O O O Nb O Nb O O O O O O O Y Y", "tags": "101000110010010110110100101010110101100011110110011011010001100101011000122122212221121222221212122211121121112211112121112121221111222221211121111111111111111111111111", "positions_angstrom": [[6.396, 8.374, 11.308], [5.356, 6.507, 6.107], [5.427, 1.796, 9.42], [4.18, 5.397, 5.946], [1.628, 4.806, 5.875], [1.114, 8.47, 8.041], [4.605, 2.72, 10.428], [7.226, 3.087, 14.488], [8.049, 5.33, 6.319], [6.78, 2.412, 8.772], [10.226, 10.206, 12.888], [6.089, 2.103, 6.255], [2.906, 4.525, 8.171], [2.781, 3.852, 12.032], [0.042, 10.028, 6.243], [7.958, 3.642, 11.95], [1.241, 7.142, 18.382], [6.75, 5.894, 5.514], [3.077, 5.581, 9.392], [7.0, 7.103, 12.072], [1.043, 8.726, 6.449], [5.62, 7.952, 9.965], [2.514, 9.02, 5.89], [9.442, 9.755, 8.575], [0.467, 1.839, 9.745], [4.476, 9.098, 7.793], [5.434, 9.397, 12.204], [7.927, 3.803, 6.828], [2.237, 9.363, 12.519], [8.487, 1.21, 7.024], [9.166, 3.769, 10.92], [1.088, 0.856, 10.879], [0.017, 8.71, 9.199], [0.004, 4.272, 11.822], [3.513, 2.834, 6.234], [2.023, 8.192, 13.669], [6.398, 0.128, 11.675], [0.571, 7.324, 5.789], [4.574, 1.642, 6.607], [4.758, 7.742, 8.627], [4.312, 3.932, 11.43], [9.488, 2.332, 10.25], [5.79, 0.501, 10.242], [0.586, 3.673, 14.552], [0.358, 5.767, 6.228], [1.4, 3.138, 9.894], [0.61, 8.952, 10.638], [5.62, 6.753, 7.69], [9.351, 6.058, 8.754], [1.754, 5.602, 10.332], [8.931, 4.897, 9.805], [4.083, 9.208, 6.213], [4.309, 5.223, 10.427], [1.488, 4.21, 11.104], [9.804, 0.37, 7.447], [9.61, 7.405, 9.526], [4.896, 7.964, 5.488], [0.142, 5.61, 7.849], [4.504, 1.344, 8.211], [1.161, 9.058, 14.77], [0.464, 6.303, 15.9], [0.369, 1.413, 8.151], [4.37, 0.25, 5.789], [6.812, 3.019, 12.919], [9.456, 5.36, 5.492], [7.582, 9.55, 11.229], [3.315, 7.041, 8.794], [0.926, 10.01, 11.788], [7.367, 7.144, 13.666], [8.207, 6.273, 7.64], [3.06, 4.377, 6.547], [7.349, 2.369, 7.236], [6.108, 8.171, 18.857], [9.746, 6.056, 24.345], [6.249, 8.863, 24.4], [8.171, 10.95, 20.328], [0.999, 10.014, 23.97], [9.748, 0.806, 24.346], [7.996, 4.763, 23.974], [9.65, 3.141, 16.943], [0.998, 8.544, 22.579], [0.996, 6.02, 22.387], [2.746, 6.056, 24.341], [0.848, 2.293, 18.824], [4.632, 10.357, 14.948], [2.748, 2.18, 22.871], [2.467, 4.78, 19.99], [7.999, 10.013, 23.974], [6.244, 3.613, 24.401], [6.246, 2.177, 22.876], [0.997, 4.764, 23.969], [7.995, 3.292, 22.588], [7.67, 4.194, 19.502], [2.748, 7.43, 22.871], [8.249, 5.992, 20.249], [4.506, 11.269, 22.388], [6.733, 9.645, 20.048], [2.748, 8.866, 24.396], [4.503, 6.02, 22.389], [4.498, 4.764, 23.971], [4.891, 4.243, 19.252], [2.662, 7.228, 20.728], [0.94, 11.169, 20.217], [7.998, 8.543, 22.585], [8.01, 7.318, 18.659], [8.068, 1.62, 18.583], [7.996, 6.017, 22.391], [2.683, 8.58, 19.094], [9.702, 6.992, 17.354], [1.342, 10.098, 16.526], [4.5, 8.544, 22.583], [9.745, 2.178, 22.874], [4.482, 9.417, 19.145], [9.906, 4.573, 20.787], [2.587, 9.946, 20.617], [6.197, 6.78, 20.555], [7.997, 11.268, 22.391], [6.269, 2.849, 18.912], [6.247, 6.054, 24.348], [9.674, 1.98, 20.755], [4.214, 6.958, 18.6], [9.958, 5.396, 18.622], [0.996, 11.269, 22.387], [9.577, 3.33, 19.161], [9.75, 8.865, 24.397], [4.425, 11.029, 20.32], [4.501, 10.014, 23.972], [0.995, 3.293, 22.58], [0.829, 5.958, 20.225], [4.641, 1.626, 18.627], [6.247, 1.811, 20.721], [9.789, 7.214, 20.781], [6.249, 7.427, 22.875], [4.498, 3.294, 22.582], [9.747, 7.429, 22.873], [6.248, 0.804, 24.35], [2.749, 0.806, 24.34], [2.976, 8.731, 16.846], [2.745, 3.616, 24.395], [10.203, 11.253, 15.637], [4.232, 5.82, 20.252], [2.859, 1.921, 20.681], [9.748, 3.615, 24.398], [9.831, 9.993, 20.192], [8.14, 1.657, 16.19], [6.688, 3.266, 16.933], [7.917, 10.414, 14.805], [6.667, 1.439, 12.549], [9.527, 9.641, 14.6], [7.612, 5.57, 14.003], [2.561, 6.415, 16.568], [5.963, 8.806, 16.992], [4.803, 8.756, 15.496], [9.922, 8.897, 16.549], [1.181, 6.922, 13.158], [2.071, 1.451, 16.335], [0.894, 2.944, 16.172], [5.42, 3.843, 12.614], [6.832, 4.822, 15.754], [5.251, 5.585, 15.998], [8.206, 5.832, 16.48], [1.365, 10.074, 18.473], [8.86, 7.792, 13.986], [3.319, 7.642, 14.517], [2.103, 4.196, 16.937], [6.199, 7.87, 14.454], [10.185, 5.689, 13.987], [2.947, 3.057, 18.742]]}, "run_times": ["melt and quench of 2 cells with the learned potential PET-MAD, 64 runs (168 atoms): 2,430 to 6,181 s each on 4 vCPUs (AMD EPYC, Intel Xeon).", "r²SCAN relaxation, 128 runs (168 atoms): 105 to 1,023 s each on 16 vCPUs (AMD EPYC, Intel Xeon).", "HSE06 single point, 4 runs (168 atoms): 433 to 1,474 s each on 16 vCPUs (AMD EPYC, Intel Xeon)."]}